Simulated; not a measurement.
{"formula": "Ca2CoWO6", "space_group": "P2_1/c", "property": "surface energy and band edges", "of": {"face": "(1 0 -1)", "termination": "O, with O at 0.54 Å beneath it as cut"}, "method": {"name": "r²SCAN+U (U = 2.3 eV on Co and 3 eV on W) on a slab, with HSE06 for the band edges that are marked so", "program": "dft", "known_error": "Magnets with a gap are untested, and on ten faces of other crystals ionisation energies were on average 0.8 eV too low in r²SCAN and 0.4 eV off in HSE06, and up to 1.7 and 1.1 too low. No slab in those tests had a U."}, "notes": ["The slab was started in the crystal's magnetic order, and no other was tried at the face.", "The band edges are the crystal's own, and leave out the face's states in the gap.", "The moments are sizes, for each element's outermost atoms, however deep those lie. Each is within a sphere whose radius is about 0.4 of its atom's shortest bond, so a change in that bond at the face changes the value by that alone.", "The cut isn't flat, but goes round some atoms.", "The cut breaks 18.6 Ca–O (2.32 to 2.67 Å) and 9.3 Co–O (2.10 to 2.12 Å) bonds per nm², for the two new faces together.", "The slab is bare and stoichiometric. A learned potential (PET-OMat) chose its cut and starting positions, from which r²SCAN+U relaxed it, with its middle held. A reconstruction may have been missed.", "The values leave out spin–orbit coupling.", "The remaining notes are on the crystal's structure and ground state.", "In our tests on oxides, the gap in r²SCAN with a U missed measured ones by 0.5 eV on average, and was about as often too wide as too narrow.", "r²SCAN+U can choose the wrong magnetic order, or give one to a crystal that really has none."], "caution": "Some of these results are doubtful; see the notes after them.", "values": {"surface_energy_J_per_m2": 1.17, "ionisation_energy_eV": 6.38, "electron_affinity_eV": 3.51, "ionisation_energy_hse06_eV": 6.87, "electron_affinity_hse06_eV": 3.28, "gap_at_face_eV": 2.63, "filled_surface_states_above_valence_top_eV": 0.23, "tensile_surface_stress_averaged_over_directions_N_per_m": 0.2, "outer_atoms_move_out_from_slab_middle_A": {"O": -0.04}, "moment_within_spheres_of_topmost_atoms_μB": {"Co": 2.47}, "their_moment_within_spheres_in_the_crystal_μB": {"Co": 2.62}}, "structure": {"cell": {"a": 5.405, "b": 5.592, "c": 9.391, "beta": 124.8}, "sites": [["Ca", "4e", 0.2335, 0.0557, 0.7474], ["Co", "2a", 0, 0, 0], ["W", "2d", 0.5, 0, 0.5], ["O", "4e", 0.1678, 0.1923, 0.455], ["O", "4e", 0.2596, 0.7173, 0.4468], ["O", "4e", 0.3554, 0.0319, 0.2608]], "relaxed_in": "r²SCAN+U (U = 2.3 eV on Co and 3 eV on W)", "starting_structure": "a measured one from the Crystallography Open Database", "slab": {"atoms": 120, "thickness_A": 16.2, "surface_cell": {"a": 5.59, "b": 15.42, "gamma": 90.0}}}, "ground_state": {"method": "r²SCAN+U", "program": "dft", "energy_above_hull_meV_per_atom": 0, "magnetic_order": "antiferromagnetic"}, "notes_on_the_results": {"notes": ["In HSE06 the crystal and the slab may have their open shells in different states, so its band edges are less sure.", "The surface stress isn't converged with thickness: a thinner slab gives -0.1 N/m.", "In the slab's middle, the orbitals that have a U started from the crystal's own filling. Near its faces they went on from a thinner slab's, which had started from that too. The free atoms were slightly shaken. Some or all of the outer Co ions ended in another filling than the crystal's. The outer ions' other fillings weren't searched, and one may lie lower."]}, "run_times": {"this_property": ["The learned potential PET-OMat, first guess at the structure, which DFT may not use (40 atoms): 9 s on 4 vCPUs (Intel Xeon).", "The learned potential PET-OMat, screening and relaxations of candidate slabs, 4 runs: from 93 s (at most 96 atoms, 1 face) to 12 min (at most 200 atoms, 9 faces) on 16 vCPUs, summing to 19 min.", "r²SCAN+U relaxation in a fixed cell, 11 runs (spin-polarised): from 2.0 min (40 atoms, 32 k-points, 6 steps) to 9.8 min (120 atoms, 6 k-points, cell with vacuum, 6 steps) on 16 vCPUs (AMD EPYC), summing to 56 min.", "r²SCAN+U single point, 16 runs (spin-polarised): from 27 s (40 atoms, 32 k-points) to 11 min (120 atoms, 8 k-points, cell with vacuum) on 16 vCPUs (AMD EPYC), summing to 48 min.", "r²SCAN+U single point with band energies, 5 runs (spin-polarised): from 12 s (40 atoms, 16 k-points, bands at 1 k-point) to 13 min (120 atoms, 8 k-points, bands at 22 k-points, cell with vacuum) on 16 vCPUs (AMD EPYC), summing to 45 min.", "HSE06 single point with band energies (40 atoms, 16 k-points, bands at 2 k-points, spin-polarised): 2.0 min on 32 vCPUs (AMD EPYC).", "HSE06 single point, 4 runs (80 atoms, spin-polarised, cell with vacuum): from 3.4 h (4 k-points) to 4.7 h (6 k-points) on 32 vCPUs (AMD EPYC), summing to 15 h.", "HSE06 single point, with its SCF unconverged (80 atoms, 6 k-points, spin-polarised, cell with vacuum): 10 min on 32 vCPUs (AMD EPYC).", "Together these used 539 vCPU-hours.", "These runs were for 4 cuts of its faces together."]}}